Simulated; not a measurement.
{"material": "A free film of polar orthorhombic (Pca2₁) ZrO2 with (111) faces, 5 layers of cations thick, at its crystal's own lattice, with 2 × (H2O taken up) on each face of the cell", "series": ["A free film of polar orthorhombic (Pca2₁) ZrO2 with (111) faces, 5 layers of cations thick, at its crystal's own lattice, with both faces ended alike. What changes is the ending.", "A free film of a compound in the phase polar orthorhombic (Pca2₁) with (111) faces, 5 layers of cations thick, at its crystal's own lattice, with 2 × (H2O taken up) on each face of the cell. What changes is the compound.", "A free film of ZrO2 with faces that come from the fluorite cube's {111}, 5 layers of cations thick, at its crystal's own lattice, with 2 × (H2O taken up) on each face of the cell. What changes is the phase and its face.", "A free film of polar orthorhombic (Pca2₁) ZrO2 with (111) faces, 5 layers of cations thick, at its crystal's own lattice, with n × (H2O taken up) on each face of the cell. What changes is the number n.", "A free film of polar orthorhombic (Pca2₁) ZrO2 with (111) faces, 5 layers of cations thick, at its crystal's own lattice, with 2 × (H2O taken up) on each face of the cell. What changes is what cancels the polarisation's bound charge."], "method": "Plane-wave PAW DFT in VASP 6.6.1, with static nuclei and a 600 eV cutoff, on a neutral periodic film of Zr20O44H8 with 14 Å of vacuum and a dipole correction. It was cut from the crystal's r²SCAN+rVV10 structure (indexed on a cell of 5.273, 5.062 and 5.085 Å at 90.0°, 90.0° and 90.0°), with a face of 7.175 × 7.310 Å at 60.8°. Energies are on a 1×2 k-mesh that is shifted off Γ. Levels are on a 2×2 one with Γ, which can miss a band's edge, and so are HSE06's energies, as differences from r²SCAN+rVV10's. One-shot HSE06 is HSE06's energy and levels on r²SCAN+rVV10's orbitals, without self-consistency. There is no vibrational energy, substrate or electrode. The learned potential PET-MAD, with an electrostatic term of ours, relaxed 1191 arrangements of a face on 1 cut of the crystal, with the inside held, and then 48 whole films. It also relaxed 2 starts made from the forms that like films take at another thickness or strain, in a smaller cell or in a like compound. With steps from PET-MAD, r²SCAN+rVV10 relaxed 6 structures, and this is the lowest that keeps the phase. The others ended +0.01, +0.01, +0.02, +0.03 and -0.06 eV from it. No larger cell was searched, and no other phase unless this film or a like one fell into it. Every atom was free, with no symmetry. The other functionals' values are single points on that structure and on its crystal's. By our own marks, a film keeps its phase if at most a twentieth of its middle layers' bonds break, as few are new, and as vectors they lie within 0.35 Å of the crystal's on average. A bond that moves by over 1.2 Å counts as broken.", "known_errors": ["r²SCAN+rVV10's adsorption energies of water, with no vibrations, against 10 heats measured on oxides' powders: 39% off on average (our mark is 25%), and 10 are too large in size; the changes between them are 59% off (mark 50%), and 26 of 33 go the right way. This missed our marks.", "r²SCAN+rVV10's adsorption energies of water and ammonia, with no vibrations, against 6 from thermal desorption off single faces of TiO2 and MgO: 24% off on average (our mark is 25%), and 5 are too large in size; the changes between them are 40% off (mark 50%), and 6 of 6 go the right way. This met our marks.", "r²SCAN+rVV10's surface energies with water, against 7 measured on powders: 62% off on average (our mark is 25%), and 0 are too large in size; the changes between them are 92% off (mark 50%), and 13 of 17 go the right way. This missed our marks.", "The crystals' ionisation energies in HSE06, one-shot or self-consistent, against 9 from photoemission on oxides and GaN: 7% off on average (our mark is 10%), and 3 are too large in size; the changes between them are 71% off (mark 50%), and 24 of 27 go the right way. This missed our marks.", "A search with twice the effort, from another seed, found a lower form, by over 0.02 J/m², in 3 of 34 films with an ending or moved ions that keep their phase. The largest gain was 0.09 J/m², or 8% of their mean surface energy.", "The records give the forms so found, but a film with no such start may have missed as much.", "With hydrogen on the faces, the levels depend on which of several nearly tied arrangements is lowest. In 33 of our first 94 watered films with several forms, those within 0.1 eV of each other differed by over 0.5 eV in the vacuum's step, and by up to 1.9 eV, or 30% of an ionisation energy.", "In PBEsol, Quantum ESPRESSO's energies for each area differ from VASP's by 1.1% on average, in 82 of our bare films.", "On average over the 319 of our bare ZrO2 films that had both, one-shot HSE06 differs from self-consistent HSE06 by 0.2% in the energy for each area, +0.05 eV (+0.6%) in the ionisation energy and +0.12 eV (+2.4%) in the gap."], "doubts": ["Some of these results are doubtful; see the notes after them."], "thickness_at_the_crystal's_density_nm": 1.48, "r²SCAN+rVV10_phase": "Of the 53 bonds that its middle has as cut, it has broken 0, and it has made 0 new. As vectors they lie 0.16 Å from the crystal's. The coordination there is 6.4. So it keeps its phase. It is only metastable, as another film that was found lies 0.06 eV a cell (3 meV per cation) lower in r²SCAN+rVV10, at the same lattice. Of the 53 bonds that that one's middle has as cut, it has broken 0, and it has made 6 new. As vectors they lie 0.45 Å from the crystal's. The coordination there is 6.5. So it has left its phase, as it was cut. Of the compound's crystals that we calculated, each turned and strained to fit, the nearest to its middle is tetragonal (P4₂/nmc), with the atoms a root-mean-square 0.05 Å off, and the next is cubic P-43m (the rhombohedral R3m phase before any strain), at 0.17 Å.", "energies": {"about": "The film's energy over that of its crystal and the gases, for the area of its two faces, so it's their mean. The cell takes up 4 H2O, as free molecules at 0 K.", "excess_energy_J_per_m2": {"r²SCAN+rVV10": 0.564, "r²SCAN": 0.417, "PBEsol": 0.385, "LDA": 0.349, "one-shot HSE06": 0.41, "spread_as_percent_of_the_main_value": 38}, "the_compound's_usual_phase": "monoclinic (P2₁/c)", "the_film's_energy_over_that_phase's_crystal_and_the_gases_meV_per_cation": {"r²SCAN+rVV10": 195.7, "r²SCAN": 169.2, "PBEsol": 162.2, "LDA": 139.8, "one-shot HSE06": 179.3}, "its_own_crystal's_part_of_that_meV_per_cation": {"r²SCAN+rVV10": 34.8, "r²SCAN": 50.0, "PBEsol": 52.3, "LDA": 40.1, "one-shot HSE06": 62.4}, "coverage": "4.37 × (H2O taken up) per nm²", "energy_of_the_change_from_the_bare_film_eV": {"for": "each (H2O taken up)", "r²SCAN+rVV10": -1.464, "r²SCAN": -1.33, "PBEsol": -1.294, "LDA": -1.692, "one-shot HSE06": -1.194, "methods_agree_on_the_sign": "yes"}}, "r²SCAN+rVV10_stress": {"about": "The film's stress beyond its crystal's, as the mean of its two faces. It's positive where a face would shrink, and x is along the cell's first axis.", "excess_stress_N_per_m": {"xx": 0.05, "yy": 0.6, "xy": -0.62}}, "r²SCAN+rVV10_polarisation": {"the_crystal's_bound_charge_by_formal_charges": "0.91 e on each face of the cell (32 μC/cm²), positive on the bottom", "cations'_mean_shift_against_the_anions_along_x_y_and_the_normal_A": {"in_the_crystal": [0.205, -0.115, -0.169], "in_the_film's_middle": [0.18, -0.075, -0.049]}, "about_that_shift": "The film's is the crystal's, plus the mean change in each middle cation's offset from the centre of the 8 anions that are its nearest in the unstrained crystal. ", "that_shift_in_the_middle_along_the_crystal's_as_percent_of_it": 64}, "levels_eV": {"the_top's_vacuum_over_the_bottom's": {"r²SCAN+rVV10": 1.03, "r²SCAN": 1.03, "PBEsol": 0.91, "LDA": 0.92}, "about_the_edges": "Against the vacuum beside each face. The film's own edges are its last filled and first empty levels, wherever in the film they lie. The crystal's edges are those of the bulk, placed by the mean potential at the middle layers' cations, so they leave out surface states and confinement.", "the_film's_own_edges": {"r²SCAN+rVV10": {"top": {"ionisation_energy": 6.9, "electron_affinity": 3.46}, "bottom": {"ionisation_energy": 5.87, "electron_affinity": 2.43}, "gap": 3.44}, "one-shot HSE06": {"top": {"ionisation_energy": 7.69, "electron_affinity": 2.99}, "bottom": {"ionisation_energy": 6.66, "electron_affinity": 1.95}, "gap": 4.7}}, "the_crystal's_edges": {"r²SCAN+rVV10": {"top": {"ionisation_energy": 7.56, "electron_affinity": 3.18}, "bottom": {"ionisation_energy": 6.53, "electron_affinity": 2.14}, "gap": 4.39}, "one-shot HSE06": {"top": {"ionisation_energy": 8.31, "electron_affinity": 2.7}, "bottom": {"ionisation_energy": 7.27, "electron_affinity": 1.67}, "gap": 5.6}}, "change_in_the_crystal's_ionisation_energy_from_the_bare_film_as_the_faces'_mean": {"r²SCAN+rVV10": -0.39, "one-shot HSE06": -0.4, "methods_agree_on_the_sign": "yes"}}, "r²SCAN+rVV10_structure": {"about": "Coordinations are Hoppe's effective ones, with their weighted bond lengths. An anion's charge is Bader's, with its hydrogens'. A face's anions are those down to 1.2 Å under its outer layer of cations.", "space_group_within_0.05_A": "P1", "its_cut_leaves_two_like_faces": false, "the_crystal": {"coordination": 6.8, "bond_A": 2.148, "bader_charge_e": 2.68, "anions": ["4 O on 3 cations at 2.12 Å, -1.33 e", "4 O on 4 cations at 2.19 Å, -1.35 e"]}, "layers_of_cations_from_the_top": {"coordination": [6.3, 6.4, 6.4, 6.3, 5.9], "bond_A": [2.135, 2.135, 2.133, 2.128, 2.118], "bader_charge_e": [2.68, 2.68, 2.68, 2.68, 2.67]}, "spacings_between_them_A": [2.981, 2.991, 2.993, 3.025], "their_changes_from_the_crystal's_percent": [0.5, 0.8, 0.9, 2.0], "each_face's_anions_and_any_foreign_ones_inside": {"top": ["4 O on 3 cations at 2.13 Å, -1.32 e", "2 O on 4 cations at 2.19 Å, -1.35 e", "2 OH on 1 cation at 2.05 Å, -0.66 e", "2 OH on 2 cations at 2.14 Å, -0.69 e"], "bottom": ["4 O on 3 cations at 2.16 Å, -1.34 e", "2 O on 4 cations at 2.23 Å, -1.36 e", "2 OH on 1 cation at 2.02 Å, -0.66 e", "1 OH on 2 cations at 2.16 Å, -0.69 e", "1 OH on 3 cations at 2.32 Å, -0.70 e"]}, "cell_A": [[7.175, 0.0, 0.0], [3.572, 6.378, 0.0], [0.0, 0.0, 31.3]], "fractional_positions": {"H": "0.9497 0.5546 0.7756; 0.5699 0.3904 0.7665; 0.3288 0.3210 0.7429; 0.7891 0.8299 0.7366; 0.2681 0.9603 0.2515; 0.7320 0.9377 0.2430; 0.4940 0.6832 0.2290; 0.2037 0.5667 0.2244", "O": "0.4363 0.4667 0.7516; 0.8667 0.6067 0.7500; 0.2613 0.2504 0.7267; 0.7378 0.9625 0.7183; 0.3013 0.8645 0.7072; 0.8047 0.3058 0.7038; 0.1380 0.6409 0.6842; 0.6648 0.6793 0.6690; 0.5183 0.2556 0.6565; 0.1319 0.1831 0.6563; 0.9324 0.9563 0.6282; 0.4083 0.6242 0.6177; 0.4693 0.9870 0.6135; 0.9752 0.5414 0.6132; 0.8040 0.3286 0.5894; 0.3251 0.3481 0.5714; 0.7810 0.8759 0.5622; 0.1863 0.9416 0.5601; 0.5927 0.6402 0.5326; 0.0643 0.3121 0.5218; 0.1302 0.6722 0.5200; 0.6351 0.2297 0.5179; 0.4632 0.0159 0.4931; 0.9856 0.0304 0.4760; 0.4377 0.5612 0.4661; 0.8472 0.6294 0.4652; 0.2508 0.3274 0.4371; 0.7264 0.9922 0.4257; 0.7890 0.3585 0.4246; 0.2928 0.9163 0.4218; 0.1228 0.7030 0.3979; 0.6458 0.7125 0.3799; 0.0946 0.2533 0.3714; 0.5108 0.3137 0.3708; 0.9122 0.0183 0.3395; 0.4491 0.0423 0.3302; 0.3873 0.6722 0.3273; 0.9549 0.6078 0.3239; 0.7803 0.3947 0.2969; 0.3086 0.3838 0.2834; 0.7543 0.9519 0.2730; 0.1437 0.0302 0.2706; 0.5422 0.7647 0.2451; 0.1481 0.7122 0.2316", "Zr": "0.9829 0.4705 0.6911; 0.4749 0.5332 0.6901; 0.9901 0.9934 0.6893; 0.4608 0.0141 0.6827; 0.6557 0.6720 0.5964; 0.6386 0.1718 0.5959; 0.1378 0.2118 0.5909; 0.1293 0.6986 0.5891; 0.3144 0.3594 0.5006; 0.3028 0.8534 0.4994; 0.7981 0.8985 0.4972; 0.7863 0.3869 0.4929; 0.9591 0.5462 0.4047; 0.9702 0.0442 0.4037; 0.4551 0.5868 0.4009; 0.4454 0.0725 0.3983; 0.6121 0.2439 0.3103; 0.1177 0.2739 0.3079; 0.6318 0.7319 0.3076; 0.1096 0.7572 0.2952"}}, "notes_on_the_results": {"doubts": ["By formal charges, the crystal's polarisation and any moved ions leave over 11 μC/cm² on each face. So its energy and stress include those of the field and the changed polarisation throughout it, and aren't its faces' own.", "No barrier towards the lower film was calculated, so this one may only rest on a shoulder on the way there."]}, "run_times": ["a crystal's r²SCAN+rVV10 relaxation in VASP, with steps from PET-MAD, 10 runs (12 to 24 atoms): 274 to 1,537 s each on 16 vCPUs (AMD EPYC, Intel Xeon).", "a search of the faces with the learned potential PET-MAD, 5 runs (60 to 72 atoms): 288 to 1,019 s each on 16 vCPUs (AMD EPYC, Intel Xeon).", "a film's r²SCAN+rVV10 relaxation in VASP, with steps from PET-MAD, 9 runs (60 to 72 atoms): 636 to 2,165 s each on 16 vCPUs (AMD EPYC, Intel Xeon).", "relaxations with the learned potential PET-MAD, 4 runs (60 to 72 atoms): 103 to 122 s each on 8 vCPUs (AMD EPYC, Intel Xeon).", "a film's single points in VASP, in r²SCAN+rVV10, r²SCAN, PBEsol and the LDA, with Bader's charges by critic2, 2 runs (60 to 72 atoms): 1,549 to 2,123 s each on 16 vCPUs (AMD EPYC, Intel Xeon).", "a film's one-shot HSE06 single point in VASP, after one in r²SCAN+rVV10 (72 atoms): 1,319 s on 32 vCPUs (AMD EPYC).", "a crystal's single points in VASP, in r²SCAN+rVV10, r²SCAN, PBEsol and the LDA, with Bader's charges by critic2 (12 atoms): 209 s on 8 vCPUs (Intel Xeon).", "a crystal's one-shot HSE06 single point in VASP, after one in r²SCAN+rVV10, 3 runs (12 atoms): 171 to 297 s each on 8 vCPUs (AMD EPYC).", "a crystal's single points in VASP, in r²SCAN+rVV10, r²SCAN, PBEsol and the LDA, with Bader's charges by critic2, 2 runs (12 atoms): 179 to 240 s each on 16 vCPUs (AMD EPYC).", "a film's one-shot HSE06 single point in VASP, after one in r²SCAN+rVV10 (60 atoms): 1,203 s on 16 vCPUs (AMD EPYC).", "a crystal's r²SCAN+rVV10 relaxation in VASP, with steps from PET-MAD, 2 runs (12 atoms): 330 to 446 s each on 8 vCPUs (Intel Xeon).", "a molecule's r²SCAN+rVV10 relaxation in VASP, and its single points in the other functionals (3 atoms): 457 s on 16 vCPUs (AMD EPYC)."]}